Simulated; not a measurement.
{"defect": "interstitial H", "place": "0.5 Å into the monolayer WSe₂ from interface 2, monolayer WSe₂ over h-BN", "stack": "h-BN on monolayer WSe₂", "series": ["interstitial H in a stack of h-BN on monolayer WSe₂, by its depth at interface 2, monolayer WSe₂ over h-BN"], "model": "The clean cell has 216 atoms and is 13.2 × 11.4 Å in the plane. It repeats 6 Å of monolayer WSe₂ and 10 Å of h-BN, with no vacuum. The periodic stack alternates unstrained monolayer WSe₂ with three layers of h-BN, which are turned to fit its cell and compressed by about 0.4%. No bond crosses the van der Waals gaps. Its atoms and its period were relaxed in r²SCAN+rVV10, from one relative shift of the layers.", "method": "Plane-wave PAW DFT in our DFT code, with waves that fade out about a cutoff of 510 eV and end at 561, the one k-point (¼, ¼, ¼) and 0.01 eV of Gaussian smearing. The meta-GGA r²SCAN and the screened hybrid HSE06 each relaxed all the atoms, at a fixed lattice. In this stack r²SCAN has rVV10 and HSE06 has D3(BJ), and the others have no dispersion. In the model that corrects for periodic images, the sheet has its bulk crystal's permittivities over one layer's spacing, and a further 0.6 Å of vacuum, with smoothed edges, parts it from the insulator on each side. That width was fitted to the far atoms' potentials in 58 charged states of such stacks with glasses, and in five with h-BN. The learned potential PET-MAD, which knows no charge, relaxed 78 starts near this site and proposed 32 forms. Rough neutral single points, and then the relaxed states' orbitals, suggested which charges could be stable with the Fermi level between about -1.5 and 3.3 eV on HSE06's scale below. No charge past ±4 was tried, nor past ±2 in a cell that differs from the clean one only by an O atom or an added H. r²SCAN relaxed the likeliest forms, and some that were built by rule, with the charge +1, 0 or −1. In each charge that it held, it also relaxed any new form among the lowest two that another learned potential found from those forms and 32 or more distortions. That search had two rounds, whose starts and forms are counted together, repeats included. The second had more and other distortions, and handed up to twice as many forms to r²SCAN. HSE06 relaxed the lowest of them and further starts, with the charge +1, 0 or −1. Each charge's lowest state was then solved again, in every functional, with a free spin and a search for lower electronic states. A charge counts only if it stays at the defect. Its periodic images are removed by this study's own solution of Komsa and Pasquarello's model, with a Gaussian charge and a fitted dipole between layers of calculated permittivity, lined up at the far atoms. As a check, HSE06 relaxed each state again in a cell of twice the area, without that search. A layer's band edges are calculated apart, in the same functional on a k-mesh, and lined up by the potential at its inner atoms. They are the bulk material's, and lack a thin layer's confinement, though a monolayer's are those of the lone sheet. A crystal's have r²SCAN's shift from spin–orbit coupling, which nothing else has, and a glass's lie in the tails of its bands. No energy has vibrations or temperature.", "known_errors": "Against 10 measured levels of dangling bonds at Si and SiC under SiO₂, HSE06 was 0.58 eV off on average (28% of the gap). That failed our check, as it did no better between like cases than predicting no change. On Si its +1/0 levels were on average 0.31 eV too low (28%), and its 0/−1 levels 0.13 eV too high (12%). On SiC those of a C adatom over a second-layer C, which may not be the measured centre, were 2.01 eV too high (62%). Against 46 measured levels of main-group defects in bulk crystals, placed in the middle of such stacks' channels, HSE06 gave a value for 43, and was 0.13 eV off on average (7% of the gap). That missed our marks, but beat predicting no change between like cases. Against 24 measured levels of transition metals placed likewise, HSE06 was 0.18 eV off on average (13% of the gap). That passed our check. Against 9 measured levels in insulators, which are less surely assigned, HSE06 gave a value for 7, and was 0.54 eV off on average (8% of the insulator's calculated gap), mostly too low. That missed our marks, but beat predicting no change between like cases. Against 36 measured valence offsets at insulators, HSE06 was 0.73 eV off on average (36% of their size), mostly too low. That missed our marks, but beat predicting no change between like cases. HSE06's isotropic hyperfine couplings were a median of 22% from 9 measured ones. That missed our marks, but beat predicting no change between like cases. A 4×4 k-mesh moved r²SCAN's formation energies of seven defects by up to 0.03 eV (about 1%) in a stack on Si that is 12 Å wide, and a Si vacancy's by 0.18 eV (about 5%) in one of 11 Å. The search for forms had one round unless the method says two, and it can miss a lower one, above all in a glass. After one round, a harder search put some charge over 0.1 eV lower in r²SCAN in 18 of 70 random defects, by 0.55 eV on average (19% of those formation energies) and up to 1.3. After two, a third round did so in 8 of 50 others, by 0.47 eV on average (23% of those formation energies) and up to 1.0. A state with fewer than two unpaired electrons had our DFT code's light search for lower electronic states, and its standard one lowered none of 180 such states. In 139 defects, VASP's r²SCAN levels on the same structures differed by 0.02 eV on average (0.8% of the first layer's HSE06 gap).", "notes": ["In HSE06's charge +1 and 0 the whole sheet has slid along the film, as only so small a cell allows. That is in its energy.", "In HSE06's charge +1 and −1 the atoms that have moved or rebonded reach nearly or right across the cell, so that form may need its own periodic images. "], "conventions": "Edges, levels and orbitals count from each functional's own valence edge of monolayer WSe₂, where that layer comes nearest to the defect. A formation energy has the Fermi level there, and exchanges atoms with H₂ molecules. Atoms keep their numbers in the clean stack. The near atoms' places count from the defect's centre, with z across the layers. Each is at its periodic image nearest that, so a bond may cross the cell's edge. An IAO charge is an atom's charge in our DFT code's intrinsic atomic orbitals. A distortion leaves out any shift of the whole sheet against the film, or between the layers of h-BN.", "band_edges_eV": {"HSE06": {"monolayer WSe₂": {"valence": 0.0, "conduction": 1.75}, "h-BN": {"valence": -1.5, "conduction": 4.03}}, "HISS": {"monolayer WSe₂": {"valence": 0.0, "conduction": 1.82}, "h-BN": {"valence": -1.81, "conduction": 4.43}}, "TASK": {"monolayer WSe₂": {"valence": 0.0, "conduction": 1.49}, "h-BN": {"valence": -1.31, "conduction": 4.57}}, "r²SCAN": {"monolayer WSe₂": {"valence": 0.0, "conduction": 1.41}, "h-BN": {"valence": -1.11, "conduction": 3.63}}, "G₀W₀ from HSE06, in the bulk crystal, on HSE06's scale, with no like correction to the defect's levels": {"known_error": "G₀W₀'s edges aren't shown to be better than the hybrids'. It has no vertex terms or vibrations, its gap of Si is 1.41 eV, or 26% over the 1.12 measured at room temperature, and a start from r²SCAN made seven crystals' gaps 6 to 15% narrower.", "h-BN": {"valence": -2.51, "conduction": 4.23}}}, "lowest held charges as the Fermi level rises through the gap of monolayer WSe₂": {"HSE06": ["+1", "−1"], "HISS": ["+1", "−1"], "TASK": ["+1", "−1"], "r²SCAN": ["+1", "−1"]}, "charge_transition_levels": [{"charges": "+1/0", "eV": {"HSE06": 1.58, "r²SCAN": 1.33}, "against monolayer WSe₂": {"in the gap": ["HSE06", "r²SCAN"]}, "in_HSE06": {"both_charges_can_be_the_lowest": false, "mass_weighted_distortion_angstrom_root_u": 4.3, "note": "The two charges differ in their bonds, so the distortion and any relaxation energy include that rebonding, which may have a barrier.", "from the edges of monolayer WSe₂, eV": {"over_valence": 1.58, "under_conduction": 0.16}, "from the edges of h-BN, eV": {"over_valence": 3.09, "under_conduction": 2.44}, "at the fixed atoms of charge 0": {"vertical_level_eV": 0.27, "relaxation_energy_eV": 1.32}}}, {"charges": "+1/−1", "eV": {"HSE06": 1.28, "HISS": 1.46, "TASK": 1.18, "r²SCAN": 1.07}, "against monolayer WSe₂": {"in the gap": ["HSE06", "HISS", "TASK", "r²SCAN"]}, "in_HSE06": {"both_charges_can_be_the_lowest": true, "mass_weighted_distortion_angstrom_root_u": 2.7, "note": "The two charges differ in their bonds, so the distortion and any relaxation energy include that rebonding, which may have a barrier.", "from the edges of monolayer WSe₂, eV": {"over_valence": 1.28, "under_conduction": 0.47}, "from the edges of h-BN, eV": {"over_valence": 2.78, "under_conduction": 2.75}}}, {"charges": "0/−1", "eV": {"HSE06": 0.97, "r²SCAN": 0.81}, "against monolayer WSe₂": {"in the gap": ["HSE06", "r²SCAN"]}, "in_HSE06": {"both_charges_can_be_the_lowest": false, "mass_weighted_distortion_angstrom_root_u": 3.2, "note": "The two charges differ in their bonds, so the distortion and any relaxation energy include that rebonding, which may have a barrier.", "from the edges of monolayer WSe₂, eV": {"over_valence": 0.97, "under_conduction": 0.78}, "from the edges of h-BN, eV": {"over_valence": 2.48, "under_conduction": 3.05}, "at the fixed atoms of charge 0": {"vertical_level_eV": 1.43, "relaxation_energy_eV": 0.46}, "at the fixed atoms of charge −1": {"vertical_level_eV": 0.16, "relaxation_energy_eV": 0.82}}}], "U = E(q+1) + E(q−1) − 2E(q), in eV, by q": {"0": {"HSE06": -0.61, "r²SCAN": -0.52}}, "charge_states": [{"charge": "+1", "formation_energy_eV": {"HSE06": 0.38, "HISS": 0.34, "r²SCAN": 0.63}, "in_HSE06": {"net_spin_moment_mu_B": 0, "atoms": [{"atom": "H217", "bonds_angstrom": {"N81": 1.061}, "iao_charge": 0.32}], "new_bonds_angstrom": {"N81–H217": 1.06}, "largest_move_of_a_host_atom_angstrom": {"within 5 Å": 1.0, "beyond": 0.99}, "included_correction_for_periodic_images_eV": 0.2, "near_atoms_angstrom": {"Se40": [0.17, -0.63, 1.11], "N128": [-0.85, 0.07, -2.32], "B127": [0.1, -1.03, -2.33], "B131": [-0.34, 1.39, -2.29], "N155": [1.51, -0.75, -2.33], "Se8": [-1.48, 2.23, 1.16], "H217": [-1.34, 2.49, -0.99], "W17": [0.18, 1.27, 2.76], "N161": [1.03, 1.7, -2.33], "Se19": [1.82, 2.24, 1.11], "B160": [1.99, 0.6, -2.33], "B103": [-2.27, -0.21, -2.32], "N122": [-0.38, -2.38, -2.32], "Se28": [-3.14, -0.62, 1.11], "W38": [-1.48, -1.57, 2.76], "N81": [-1.33, 2.52, -2.05], "B154": [2.45, -1.84, -2.33], "W6": [-3.15, 1.27, 2.76]}}}, {"charge": "0", "formation_energy_eV": {"HSE06": 1.97, "r²SCAN": 1.96}, "in_HSE06": {"net_spin_moment_mu_B": 1, "atoms": [{"atom": "H217", "bonds_angstrom": {"Se40": 1.55}, "iao_charge": -0.01}, {"atom": "W45", "bonds_angstrom": {"Se46": 2.496, "Se36": 2.498, "Se39": 2.499, "Se47": 2.521, "Se37": 2.523, "Se40": 2.772}, "iao_charge": 0.31, "iao_charge_in_the_clean_stack": 0.32}], "new_bonds_angstrom": {"Se40–H217": 1.55}, "largest_move_of_a_host_atom_angstrom": {"within 5 Å": 0.65, "beyond": 0.62}, "hirshfeld_spins": {"W45": 0.58, "H217": 0.12, "Se40": 0.11}, "hyperfine_couplings_MHz": [{"atom": "Se40", "isotope": "Se-77", "isotropic": 949.5, "principal_values": [873.2, 974.3, 1000.9]}, {"atom": "H217", "isotope": "H-1", "isotropic": 358.4, "principal_values": [355.6, 359.7, 359.8]}, {"atom": "W45", "isotope": "W-183", "isotropic": 31.7, "principal_values": [-3.9, 33.5, 65.3]}, {"atom": "W29", "isotope": "W-183", "isotropic": 0.6, "principal_values": [-2.2, 0.5, 3.6]}], "localised_orbitals": [{"eV": 0.21, "spin": "up", "filling": 1.0, "share_on_the_near_atoms": 0.31, "largest_shares": {"W45": 0.33, "H217": 0.12, "Se40": 0.1}}, {"eV": 1.5, "spin": "down", "filling": 0.0, "share_on_the_near_atoms": 0.36, "largest_shares": {"W45": 0.24, "H217": 0.12, "Se40": 0.09, "W20": 0.04}}], "included_correction_for_periodic_images_eV": 0.0, "near_atoms_angstrom": {"H217": [0.0, 0.0, 0.0], "Se40": [1.04, -0.61, 0.97], "Se8": [-0.53, 2.22, 1.09], "Se28": [-2.19, -0.66, 1.09], "B127": [-0.19, -1.01, -2.37], "N128": [-1.14, 0.08, -2.36], "N155": [1.22, -0.74, -2.37], "B131": [-0.67, 1.44, -2.35], "B160": [1.69, 0.63, -2.35], "N161": [0.75, 1.71, -2.33], "W17": [1.13, 1.25, 2.71], "W38": [-0.52, -1.61, 2.71], "N122": [-0.67, -2.37, -2.34], "B103": [-2.55, -0.19, -2.33], "B154": [2.16, -1.82, -2.34], "W6": [-2.17, 1.25, 2.74], "Se19": [2.8, 2.2, 1.09], "W45": [2.83, -1.64, 2.82], "Se39": [1.13, -0.66, 4.36], "Se47": [4.42, -0.67, 1.12], "Se37": [2.79, -3.5, 1.12], "Se46": [4.46, -0.65, 4.43], "Se36": [2.79, -3.55, 4.43]}}, "change of HSE06's formation energy in a cell of twice the area, eV": 0.0}, {"charge": "−1", "formation_energy_eV": {"HSE06": 2.94, "HISS": 3.27, "r²SCAN": 2.77}, "in_HSE06": {"net_spin_moment_mu_B": 0, "atoms": [{"atom": "H217", "bonds_angstrom": {"B131": 1.27}, "iao_charge": -0.13}], "new_bonds_angstrom": {"B131–H217": 1.27}, "largest_move_of_a_host_atom_angstrom": {"within 5 Å": 0.71, "beyond": 0.71}, "localised_orbitals": [{"eV": 0.37, "spin": "both", "filling": 1.0, "share_on_the_near_atoms": 0.69, "largest_shares": {"H217": 0.22, "N128": 0.08, "N81": 0.08, "N161": 0.08}}], "included_correction_for_periodic_images_eV": 0.19, "near_atoms_angstrom": {"H217": [-0.63, 1.18, -0.52], "Se40": [1.02, 0.22, 1.09], "B131": [-0.63, 1.19, -1.79], "N128": [-1.11, -0.19, -2.21], "Se28": [-2.29, 0.21, 1.09], "B127": [-0.17, -1.25, -2.28], "N155": [1.26, -0.99, -2.25], "N161": [0.81, 1.46, -2.21], "B160": [1.72, 0.39, -2.26], "W38": [-0.63, -0.73, 2.73], "Se8": [-0.64, 3.09, 1.09], "B103": [-2.5, -0.45, -2.27], "N122": [-0.63, -2.63, -2.36], "W17": [1.01, 2.13, 2.73], "B154": [2.19, -2.07, -2.28], "W6": [-2.28, 2.12, 2.73], "Se19": [2.67, 3.08, 1.09]}}, "higher_forms_without_the_electronic_search": {"r²SCAN": [{"eV_higher": 0.27, "net_spin_moment_mu_B": 0, "new_bonds_angstrom": {"Se28–H217": 1.68}}, {"eV_higher": 1.19, "net_spin_moment_mu_B": 0, "new_bonds_angstrom": {"Se8–H217": 1.86, "W17–H217": 1.69}}]}}], "charges_tried_and_not_held": {"HISS": {"0": "the charge or a change of bonds went elsewhere in the stack"}, "TASK": {"0": "the charge or a change of bonds went elsewhere in the stack"}}, "agreement_of_the_functionals": {"formation_energies_of_one_sign": "3 of 3"}, "run_times": ["r²SCAN relaxation in our DFT code, 43 runs (216 to 217 atoms): 44 to 1,656 s each on 16 vCPUs (AMD EPYC, Intel Xeon).", "search of the defect's forms with the learned potential PET-MAD, 2 runs (217 atoms): 203 to 292 s each on 16 vCPUs (Intel Xeon).", "r²SCAN single point with a search for lower states in our DFT code, 4 runs (216 to 217 atoms): 219 to 561 s each on 16 vCPUs (AMD EPYC, Intel Xeon).", "r²SCAN rough single points on the proposed forms in our DFT code, 8 runs (217 atoms): 70 to 203 s each on 16 vCPUs (AMD EPYC, Intel Xeon).", "relaxations with a learned potential, and not DFT, 6 runs (217 atoms): 6 to 19 s each on one shared H100.", "HSE06 relaxation in our DFT code, 4 runs (216 to 217 atoms): 323 to 824 s each on 16 vCPUs (AMD EPYC).", "HSE06 single point with a search for lower states in our DFT code (216 atoms): 38 s on one H200.", "HSE06 single point with a search for lower states in our DFT code, 3 runs (217 atoms): 36 to 40 s each on one H100.", "HISS single point with a search for lower states in our DFT code, 3 runs (217 atoms): 744 to 2,521 s each on 32 vCPUs (AMD EPYC, Intel Xeon).", "HISS single point with a search for lower states in our DFT code (216 atoms): 53 s on one H200.", "TASK single point with a search for lower states in our DFT code, 4 runs (216 to 217 atoms): 219 to 427 s each on 16 vCPUs (AMD EPYC).", "HSE06 single point with a search for lower states in our DFT code, 3 runs (217 atoms): 455 to 1,535 s each on 32 vCPUs (AMD EPYC, Intel Xeon).", "HSE06 relaxation in our DFT code, 4 runs (432 to 433 atoms): 34 to 74 s each on one H100."]}